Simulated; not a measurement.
{"property": "capture of carriers at a defect's level", "host": "wurtzite AlN", "formula": "AlN", "space_group": "P6_3mc", "defect": "Ge on a site of Al next to a vacancy of N", "symbol": "Ge_Al–v_N", "level": "(-1/-2)", "method": "Every value is calculated by DFT, and not measured, in our plane-wave PAW DFT code. Each is under its method's name: the screened hybrid HSE06; DD-r²SCAN, which is r²SCAN with a share of 1/ε∞ = 0.236 of unscreened exact exchange; the middle-range hybrid HISS; or plain r²SCAN, whose gap is too narrow. The cell has 160 sites, on r²SCAN's lattice, with one mean-value k-point and smooth cutoffs centred on 480 eV (HSE06 and HISS) and 510 eV (DD-r²SCAN and r²SCAN). Each charge's start came from a search of many sites, shapes and spins in r²SCAN and HSE06, on an earlier build. HSE06 relaxed those starts. To find two states that a downhill path joins, one charge's structure is then given the other charge and relaxed. Each method relaxed both states at those spins, and followed each along the line through the minima, with closed shells kept unpolarised. Lower electronic states were searched for at both minima's structures, and not at the other points. The points take a looser SCF tolerance than the default, which moved a test's energy by under 0.2 meV. Where the carrier leaves its orbital on the defect, the difference of the two curves is extended as a straight line. Levels have Kumagai and Oba's correction (Phys. Rev. B 89, 195205), and count from that method's own band edges. The ions beyond the cell are added, as a second vibration that a point charge displaces, to the relaxation energies, Huang–Rhys factors, light, barriers and cross-sections. Cross-sections follow Alkauskas, Yan and Van de Walle (Phys. Rev. B 90, 075202), on each method's anharmonic curves. All take HSE06's electron–phonon coupling with the bands within 26 meV of the edge, uncorrected for the cell's charge, and a point charge's Sommerfeld factor at HSE06's harmonic mean mass. That analysis is by our own code. There is no spin–orbit coupling, dispersion term, vibrational entropy or narrowing of the gap by vibrations.", "lab_check": {"result": "This kind missed most of the marks that were set before it was compared with measurements. Only its levels passed. The figures are HSE06's, mostly for Si, Ge and GaN, and no gate oxide or silicon nitride was checked.", "levels": "Passed in HSE06 and DD-r²SCAN, and missed in the other two. 55 of 57 were found, and missed by 0.13 eV on average (10% of the gap), and by up to 0.67. DD-r²SCAN's missed by 0.13, HISS's by 0.18 and r²SCAN's by 0.28. Differences within a host missed by 0.14 eV, which is 90% of their mean size, though those over 0.2 eV had the right sign in 93% of pairs. The only three in oxides (Ga₂O₃ and ZnO) were all about 0.4 eV too shallow (34 to 71% of their depth). HSE06's gaps of GaN and AlN are 8% too narrow, and the other hybrids' 5 to 16% too wide. Oxides' gaps may be further off.", "relaxation_energies": "Missed. 20 were too large by 0.17 eV on average (53% of the measured mean), as an offset and not a factor, and the other hybrids' were larger still. In GaN about 0.07 eV of that comes from how the measured ones are defined. Changes within a host were good to 28%, and those over 0.1 eV had the right sign in 96% of pairs. Ten phonon energies were 37% too low, largely as they leave out the ions beyond the cell.", "light": "Missed. All 16 energies were too low, by 0.45 eV on average (17%; DD-r²SCAN's missed by 12% and HISS's by 11%) and by up to 1.3 in ZnO, though changes over 0.2 eV within a host all had the right sign. Ten widths in GaN were within 11% on average, but their order was unreliable.", "cross_sections": "Missed badly. 30 of 44 got a value. The 16 that release under three times their relaxation energy were off by a median factor of 10, and by up to 10⁵. The other 14 were off by a median factor of about 6,000, and by up to 10¹⁰ or more, nearly all too low, as were all 7 at attractive centres.", "barriers": "Missed. The cross-sections' own had a value for only 11, which missed by 0.02 eV on average, or as much as their size. Of the 16 classical barriers on the curves, 8 were under 0.1 eV, and the rest were 0.12 to 2.3 eV. So a high barrier or a small cross-section here doesn't show that the real capture is slow."}, "known_error": "A random sample, of 69 levels of 25 defects, was repeated in HSE06 in a cell about twice as large, at one k-point. In gaps over 2 eV the levels moved by 0.3% of the gap on average, the relaxation energies by 1.5% of their mean and the barriers by 5% of theirs. In narrower gaps those were 1.3%, 7% and 27%, the last mostly in a few cases. Cross-sections typically moved under twofold, but at worst by over 10⁵ (in Ge). By the later, fuller set of those repeats, about one in nine distances between the minima, and one in seven Huang–Rhys factors, moved by 10% or more. Searching 26 crossings in all coordinates changed their barriers by about 20% of their mean, and lowered 5 by over 0.1 eV. In a small cell, VASP's HSE06 repeated 172 sums of the two relaxation energies to 0.3% of their mean in the wider gaps, and to 0.5% in the narrower. In one more it ended in another electronic state, and was 55% higher. A barrier that rests on an extended curve is rough. Searching 61 defects again, with three times the random moves, found a lower state at 7 of their 183 stable charges (4%).", "definitions": "Q is the mass-weighted distance along the straight line from the higher charge's minimum (x = 0) to the lower's (x = 1). A charge's relaxation energy is its energy at the other's structure above its own minimum. Its phonon energy is from the cell's curvature along Q about that minimum, and its Huang–Rhys factor counts the phonons in its relaxation. A barrier on the curves is the least classical energy at which the two states meet, with the carrier at its band's edge. Tunnelling or a crossing off the line can make a real activation energy far lower, and a repulsive centre's field adds to it. Marcus's is (released − λ)²/4λ, for the mean relaxation energy λ, where the two are within twofold. A capture is inverted if it releases more than the final charge's relaxation energy. Light's energies are vertical ones, between the level and that band's edge. They're given where they lie in the gap and both charges keep the carrier on the defect, and don't show that it glows. A width is at half height, for a Gaussian. It takes one vibration along the line for all those in the cell, and so is narrower than they would give wherever soft and stiff ones both take part. A cross-section is for direct capture by many phonons alone, into one final structure, and is the coefficient over √(3kT/m), with the density-of-states mass. It leaves out capture through excited or hydrogen-like states, other vibrations, Auger capture and light, so a real one can be far larger. The carrier is taken to be in its band, though many oxides trap holes by themselves. A host's atom between the sites, with an empty site beside it, has sometimes just swung aside by about 1 Å, with its bonds whole. A small v is a vacancy.", "notes_with_values_in_HSE06_unless_they_name_another_method": ["Some of these results are doubtful; see the notes after them."], "band_gap_eV": {"HSE06": 5.59, "DD-r²SCAN": 6.65, "HISS": 6.62, "r²SCAN": 4.91}, "level_above_valence_band_eV": {"HSE06": 5.18, "DD-r²SCAN": 5.84, "HISS": 5.81, "r²SCAN": 4.64}, "distance_between_the_minima_u½Å": {"HSE06": 2.98, "DD-r²SCAN": 3.38, "HISS": 3.56, "r²SCAN": 3.07}, "longest_move_of_an_atom_Å": {"HSE06": 0.25, "DD-r²SCAN": 0.3, "HISS": 0.32, "r²SCAN": 0.26}, "part_of_each_relaxation_energy_from_ions_beyond_the_cell_eV": 0.2, "states": [{"charge": -1, "net_spin_μB": 1, "structure_in_HSE06": "One Ge lies on a 4-fold site of Al, with 3 N at 1.97 to 2.01 Å. A 4-fold site of N is empty, 1.75 Å from the Ge.", "relaxation_energy_eV": {"HSE06": 0.95, "DD-r²SCAN": 1.12, "HISS": 1.18, "r²SCAN": 0.95}, "phonon_energy_meV": {"HSE06": 32, "DD-r²SCAN": 35, "HISS": 37, "r²SCAN": 31}, "Huang_Rhys_factor": {"HSE06": 25.0, "DD-r²SCAN": 28.0, "HISS": 28.0, "r²SCAN": 26.0}}, {"charge": -2, "net_spin_μB": 0, "structure_in_HSE06": "One Ge lies 0.39 Å from a 4-fold site of Al, with 3 N at 2.03 to 2.42 Å. A 4-fold site of N is empty, 1.56 Å from the Ge.", "relaxation_energy_eV": {"HSE06": 0.79, "DD-r²SCAN": 0.87, "HISS": 0.91, "r²SCAN": 0.81}, "phonon_energy_meV": {"HSE06": 30, "DD-r²SCAN": 29, "HISS": 29, "r²SCAN": 30}, "Huang_Rhys_factor": {"HSE06": 22.0, "DD-r²SCAN": 25.0, "HISS": 26.0, "r²SCAN": 22.0}}], "electron_capture": {"reaction": "Ge_Al–v_N(-1) + e⁻ → Ge_Al–v_N(-2)", "centre": "repulsive", "energy_released_eV": {"HSE06": 0.42, "DD-r²SCAN": 0.81, "HISS": 0.81, "r²SCAN": 0.26}, "barrier_on_the_curves_eV": {"HSE06": 0.07, "DD-r²SCAN": 0.0, "HISS": 0.01}, "Marcus's_barrier_eV": {"HSE06": 0.06, "DD-r²SCAN": 0.01, "HISS": 0.01, "r²SCAN": 0.11}, "absorbed_light_that_frees_the_carrier_eV": {"HSE06": 1.36, "DD-r²SCAN": 1.93, "HISS": 1.99, "r²SCAN": 1.21}, "doubts_on_the_cross_section": "The coupling along the line is very weak, as it is where symmetry forbids it, so other vibrations, or a band just past the edge, may carry the capture. With the coupling at Ge_Al–v_N(-1) instead, HSE06 gives 3.1e-21 cm².", "direct_multiphonon_cross_section_at_300_K_cm²": {"HSE06": 6.5e-20, "DD-r²SCAN": 1.1e-18, "HISS": 1.1e-18, "r²SCAN": 4.3e-21}, "its_range_among_the_hybrids_in_decades": 1.2, "in_HSE06": {"coupling_eV_per_u½Å": 0.0027, "coupling_taken_at": "Ge_Al–v_N(-2)", "Sommerfeld_factor_at_300_K": 0.0077, "coefficient_at_300_K_cm³_per_s": 1.4e-12, "cross_section_cm²": {"150 K": 8e-21, "450 K": 1.8e-19}, "its_activation_energy_near_300_K_eV": 0.07}}, "hole_capture": {"reaction": "Ge_Al–v_N(-2) + h⁺ → Ge_Al–v_N(-1)", "centre": "attractive", "energy_released_eV": {"HSE06": 5.18, "DD-r²SCAN": 5.84, "HISS": 5.81, "r²SCAN": 4.64}, "barrier_rests_on_an_extended_curve_in": "HSE06, DD-r²SCAN, HISS and r²SCAN", "barrier_on_the_curves_eV": {"HSE06": "over 2.5", "DD-r²SCAN": "over 2.5", "HISS": "over 2.5", "r²SCAN": "over 2.5"}, "Marcus's_barrier_eV": {"HSE06": "over 2.5", "DD-r²SCAN": "over 2.5", "HISS": "over 2.5", "r²SCAN": "over 2.5"}, "emitted_light_eV": {"HSE06": 4.23, "DD-r²SCAN": 4.72, "HISS": 4.63, "r²SCAN": 3.69}, "its_width_at_0_K_eV": {"HSE06": 0.48, "DD-r²SCAN": 0.49, "HISS": 0.49, "r²SCAN": 0.48}, "doubts_on_the_cross_section": "In HSE06 the capture releases over three times its relaxation energy, where one vibration gives far too little, and other routes usually take over. An attractive centre often captures much faster through its hydrogen-like states.", "direct_multiphonon_cross_section_at_300_K_cm²": {"HSE06": "under 1e-24", "DD-r²SCAN": "under 1e-24", "HISS": "under 1e-24", "r²SCAN": "under 1e-24"}, "in_HSE06": {"coupling_eV_per_u½Å": 0.034, "coupling_taken_at": "Ge_Al–v_N(-1)", "Sommerfeld_factor_at_300_K": 32.0}}, "agreement_between_methods": {"the_level_lies": {"in the gap's upper half": "HSE06, DD-r²SCAN, HISS and r²SCAN"}, "the_lower_barrier_on_the_curves_is": {"the electron's": "HSE06, DD-r²SCAN, HISS and r²SCAN"}, "the_electron's_capture_is": {"not inverted": "HSE06, DD-r²SCAN, HISS and r²SCAN"}, "the_hole's_capture_is": {"inverted": "HSE06, DD-r²SCAN, HISS and r²SCAN"}, "range_of_λ_among_the_hybrids_as_percent_of_its_mean": 17}, "atoms_in_HSE06": {"orbital_that_takes_the_carrier": "By Löwdin's projections at x = 0.5 and one k-point, which can make like atoms differ, it has 20% on Al3 (mostly p), 16% on Ge1 (mostly p), 12% on Al2 (mostly p), 11% on Al1 (mostly p), 6% on N3 (mostly p) and 5% on N5 (mostly p), and 3% on the half of the atoms that is furthest from the defect.", "bonds_and_near_distances_that_change_most_Å_from_-1_to_-2": ["N3–Ge1 2.007 → 2.417", "Al2–Ge1 2.959 → 2.674", "Al1–Al3 2.787 → 3.016", "Al1–Ge1 2.865 → 2.687", "N3–Al5 1.896 → 1.822", "N1–Ge1 1.973 → 2.044", "Al6–N3 1.869 → 1.802", "Al4–N3 1.884 → 1.827", "Al7–N4 1.887 → 1.834"], "shortest_distances_between_a_vacancy's_neighbours_Å": ["Al–Al 2.77 → 2.68 (3.11 in the perfect crystal)", "Al–Ge 2.86 → 2.69 (3.07 in the perfect crystal)", "Al–Ge 2.96 → 2.67 (3.07 in the perfect crystal)", "Al–Al 2.79 → 3.02 (3.11 in the perfect crystal)", "Al–Ge 2.97 → 2.84 (3.07 in the perfect crystal)", "Al–Al 3.03 → 2.92 (3.11 in the perfect crystal)"], "columns": "atom | place at x = 0, in Å from the defect's middle | move to x = 1, in Å | moments at x = 0 and 1, in μB", "nearest_atoms": ["Ge1 | 0.00 0.01 -0.88 | 0.13 0.06 0.20 | 0.10 0.00", "Al1 | 0.00 1.55 1.54 | 0.16 0.09 -0.03 | 0.17 0.00", "Al2 | 1.51 -0.77 1.55 | -0.06 0.07 -0.02 | 0.14 0.00", "Al3 | -1.52 -0.78 1.55 | 0.05 -0.11 -0.09 | 0.14 0.00", "N1 | 0.00 1.81 -1.70 | -0.01 0.03 0.01 | 0.00 0.00", "N2 | 1.57 -0.92 -1.70 | 0.01 -0.01 0.03 | 0.02 0.00", "N3 | -1.58 -0.92 -1.70 | -0.16 -0.09 -0.06 | 0.02 0.00", "N4 | 1.52 2.65 0.88 | 0.09 0.13 0.02 | 0.03 0.00", "Al4 | -1.55 -2.67 -1.02 | -0.03 -0.01 -0.01 | 0.00 0.00", "Al5 | -3.10 -0.01 -1.02 | 0.00 -0.03 -0.02 | 0.01 0.00", "N5 | 3.14 -0.02 0.88 | 0.03 0.01 0.03 | 0.06 0.00", "Al6 | -1.55 -0.91 -3.57 | -0.04 -0.01 0.01 | 0.00 0.00", "Al7 | 1.53 4.44 1.46 | 0.03 0.07 0.01 | 0.01 0.00"]}, "curves_in_HSE06": {"columns": "x | Q in u½Å | the cell's energy in eV above its own minimum, of Ge_Al–v_N(-1) | of Ge_Al–v_N(-2). Brackets mark a point that the curve leaves out, as one charge's electrons are changing their state there or before it, and a dash one that wasn't obtained.", "points": ["-1.08 | -3.23 | 2.665 | 3.650", "-0.86 | -2.57 | 1.452 | 2.402", "-0.62 | -1.86 | 0.640 | 1.536", "-0.42 | -1.25 | 0.252 | 1.083", "0.00 | 0.00 | 0.000 | 0.595", "0.25 | 0.75 | 0.054 | 0.395", "0.50 | 1.49 | 0.191 | 0.201", "0.75 | 2.24 | 0.415 | 0.056", "1.00 | 2.98 | 0.748 | 0.000", "1.41 | 4.20 | 1.546 | 0.172", "1.75 | 5.22 | (2.318) | 0.618", "2.11 | 6.29 | – | 1.412", "2.48 | 7.40 | – | 2.611"]}, "host_crystal": {"primitive_cell_Å": ["3.1071 0.0000 0.0000", "-1.5536 2.6908 0.0000", "0.0000 0.0000 4.9789"], "supercell_matrix": [[-4, 0, 0], [1, -2, 2], [2, 5, 0]], "nearest_image_Å": 12.4, "means_over_directions_in_r²SCAN": {"optical_permittivity": 4.24, "static_permittivity": 8.23, "mean_longitudinal_optical_phonon_meV": 113}, "masses_of_one_band_and_valley_in_HSE06": {"electron": {"density_of_states": 0.3, "harmonic_mean": 0.3}, "hole": {"density_of_states": 1.6, "harmonic_mean": 0.64}}}, "notes_on_the_results": {"notes_with_values_in_HSE06_unless_they_name_another_method": ["Ge_Al–v_N(-1) is never the lowest charge (a negative U), by at least 0.02 eV: 0 and -2 are equal at 4.71 eV from the valence band's edge.", "This Ge_Al–v_N(-2) lies 0.49 eV above the lowest that was found at that charge, and so is metastable. The level between the two charges' lowest states is at 4.69 eV from the valence band's edge.", "At the other charge's structure Ge_Al–v_N(-2) has a lower electronic state than the one whose values are given: by 0.15 eV in DD-r²SCAN (net spin 0 μB), 0.06 eV in HISS (net spin 0 μB) and 0.14 eV in r²SCAN (net spin 0 μB)."]}, "run_times": ["HSE06 relaxation and search for lower electronic states in our DFT code, 4 runs (159 atoms): 18 to 23 s each on one H100.", "HSE06 in our DFT code: both charges' relaxations, the points of both curves, and the searches for lower electronic states (159 atoms): 148 s on one H100.", "HSE06 relaxation of the perfect supercell, and band edges in the primitive cell, in our DFT code (160 atoms): 16 s on one H200.", "HSE06 electron–phonon couplings with the band edges in our DFT code (159 atoms): 94 s on one H100.", "DD-r²SCAN in our DFT code: both charges' relaxations, the points of both curves, and the searches for lower electronic states (159 atoms): 187 s on one H100.", "DD-r²SCAN relaxation of the perfect supercell, and band edges in the primitive cell, in our DFT code (160 atoms): 17 s on one H200.", "HISS in our DFT code: both charges' relaxations, the points of both curves, and the searches for lower electronic states (159 atoms): 191 s on one H100.", "HISS relaxation of the perfect supercell, and band edges in the primitive cell, in our DFT code (160 atoms): 34 s on one H200.", "r²SCAN in our DFT code: both charges' relaxations, the points of both curves, and the searches for lower electronic states (159 atoms): 687 s on 32 vCPUs (AMD EPYC 9755).", "r²SCAN relaxation of the perfect supercell, and band edges in the primitive cell, in our DFT code (160 atoms): 12 s on one H200."]}